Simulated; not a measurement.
{"step": "SiI3OCH(CH3)2* → CH3CH(CH3)O* + SiI3*", "face": "Ti₅Si₃(0001)", "about": "Part of a network of reactions for the thermal atomic layer deposition of Ti5Si3 on itself. The slab was cut from the crystal at rev-vdW-DF2's lattice (a = 7.444, c = 5.105 Å), and is 7.7 Å thick, with its lowest 53% of atoms held and Si and Ti outermost. In rev-vdW-DF2 it had the lowest surface energy of 13 endings of 3 low-index faces that aren't polar, each in its smallest cell, at chemical potentials midway between those of the film's equilibria with its two neighbouring solids. It's a magnet in rev-vdW-DF2, with up to 0.3 μB on an atom, and the learned potentials that proposed its structures take no spin. In rev-vdW-DF2's tests of this slab with Cl, CO and an adatom, a finer k-mesh than the energies' moved an energy of adsorption by up to 0.005 eV (0.2%), and more held layers by 0.08 eV (3.8%), where the percentages are of those energies' mean size. The moments lie in the slab's held underside, and the calculated crystal has none. They vary by a few μB a cell with the method and the k-mesh, at little cost in energy. r²SCAN+rVV10 would make the clean slab a stronger magnet, and 10 meV an atom lower than without spin, but that state isn't used.", "method": "Plane-wave PAW DFT in our DFT code. rev-vdW-DF2 made the structures and vibrations, from starts that learned potentials proposed, and r²SCAN+rVV10, optB88-vdW and RPBE are single points on those structures. optB88-vdW is close kin to rev-vdW-DF2, so their agreement shows little, and RPBE has no dispersion, so it binds large fragments too weakly. A star marks what is adsorbed. Each fragment is alone in its cell on a clean face, where a film that grows is crowded and rough. Energies are electronic, with no zero-point energy unless they say so. The slab is Ti54Si36, with its lowest 48 atoms held, in a cell of 1.44 nm² by 25 Å, with a dipole correction. Its k-mesh is 2×2 shifted for structures and 3×3 shifted for energies, which are extrapolated from a Gaussian smearing of 0.2 eV. Each energy had a search for lower electronic states. rev-vdW-DF2's also tested for a magnet, and the other methods have spin only where it found one. Wavenumbers are with the slab held still, so by the reduced mass the stretch of a bond to one of its atoms is too low, by up to about half where that atom is much the lighter. Reactants and products are each at their lowest found, and apart, from runs that aren't among those timed here. For a metal complex that any cycle doses, a whole silane, H2, O2, O3 and N2O, that is only among the forms in which it lands from the gas. Free molecules and solids were relaxed in rev-vdW-DF2 too, in cells and meshes of their own, and each method has one cutoff for them and the slab. Atoms count as bonded within 1.22 times the sum of their covalent radii plus 0.1 Å, and hollows of different stacking aren't told apart.", "search": "The learned potential PET-MAD began 18 scans and 40 guesses with the bonds half made, and refined the lowest, which it also tried at 24 other places. Another learned potential climbed from 32 copies of the lowest tops. DFT tried 3 of the lowest paths, and a lower one may exist. Moves between sites and conformers are taken to be faster than the step. One calculator jumped between all these structures, which is the likely cause of any warning on its trajectory's energy.", "known_errors": ["Against 15 barriers of small molecules on Ru, Rh, Ir and NiAl, derived from measurements (three are those of functionals that match molecular beams, one of them RPBE), the mean absolute error was 0.41 eV (46% of the mean size) in rev-vdW-DF2, 0.50 (55%) in r²SCAN+rVV10, 0.35 (39%) in optB88-vdW and 0.16 (18%) in RPBE. On average rev-vdW-DF2 put the 7 from the gas 0.56 eV (77%) too low, the 5 splittings on the surface 0.29 eV (31%) too low and the 3 recombinations 0.28 eV (22%) too high. In rev-vdW-DF2, 29 differences between them of over 0.2 eV (0.87 on average) were 58% off, and 86% had the right sign. So rev-vdW-DF2 missed our pass mark (0.2 eV and 25%, with differences under 50% off and 85% right in sign). RPBE met it. Trends between faces are barely tested. No measured case had a halogen, a precursor or a large ligand, or was on Mo or a silicide.", "A random 162 steps were searched again on PET-MAD alone, about three times as hard and from another seed. In rev-vdW-DF2 its top was over 0.1 eV lower (about 14% of a typical barrier) in 24, and that much higher in 11. Only 10 of the lower ones were converged saddles that lead to the products, and those were at most 0.5 eV lower.", "As a test of the program alone, VASP made r²SCAN+rVV10 single points on the same structures for 1099 steps of smaller fragments without spin. Its barriers differed from our DFT code's by a mean 0.004 eV (0.6% of their mean size), and by at most 0.03."], "outcome": "The top is a saddle that was converged on DFT's forces, with a negative curvature along its mode. DFT relaxations from its two sides gave the structures before and after it. Those could stop at 0.05 eV/Å, so either may be a shelf and no true minimum.", "top_above_the_reactants_eV": {"rev-vdW-DF2": 0.52, "r²SCAN+rVV10": 0.67, "optB88-vdW": 0.53, "RPBE": 0.51, "range": "0.16 eV, 29% of their mean size (0.15 eV without RPBE)"}, "top_above_the_free_molecule_eV": {"rev-vdW-DF2": -2.8, "r²SCAN+rVV10": -2.64, "optB88-vdW": -2.85, "RPBE": -0.78, "range": "2.07 eV, 91% of their mean size (0.21 eV without RPBE)", "signs": "agree"}, "reaction_energy_eV": {"rev-vdW-DF2": -2.1, "r²SCAN+rVV10": -2.23, "optB88-vdW": -1.97, "RPBE": -1.78, "range": "0.45 eV, 22% of their mean size (0.26 eV without RPBE)", "signs": "agree"}, "rates": {"about": "By transition-state theory, at kT/h over the highest in free energy of the top and the two sides, with no tunnelling, diffusion or count of equivalent paths. Where two fragments meet, a constant is per site, and is to be multiplied by both coverages. The adsorbate's atoms vibrate harmonically on a rigid slab, with imaginary modes and those under 50 cm⁻¹ raised to that, which understates the entropy of what is loosely bound.", "°C": [200, 300, 400], "forward": {"rev-vdW-DF2_zero_point_change_to_the_top_eV": -0.03, "rev-vdW-DF2_prefactor_over_the_top_at_300_°C_per_s": "8.5e+12", "log10_rate_constant_per_s": {"rev-vdW-DF2": [7.7, 8.6, 9.3], "r²SCAN+rVV10": [6.1, 7.3, 8.2], "optB88-vdW": [7.6, 8.5, 9.2], "RPBE": [7.8, 8.7, 9.4], "range": [1.7, 1.4, 1.2], "range_without_RPBE": [1.6, 1.3, 1.1]}}, "backward": {"rev-vdW-DF2_zero_point_change_to_the_top_eV": -0.01, "rev-vdW-DF2_prefactor_over_the_top_at_300_°C_per_s": "7.1e+12", "log10_rate_constant_per_s": {"rev-vdW-DF2": [-15.0, -10.1, -6.7], "r²SCAN+rVV10": [-17.9, -12.5, -8.7], "optB88-vdW": [-13.7, -9.0, -5.8], "RPBE": [-11.4, -7.2, -4.2], "range": [6.5, 5.3, 4.5], "range_without_RPBE": [4.2, 3.5, 2.9]}}, "from_the_gas": {"about": "Of an ideal gas that is trapped at every collision, and then either leaves or takes this step, on 15 sites a nm².", "collisions_per_site_and_s_at_10_Pa": [3700.0, 3400.0, 3100.0], "log10_chance_per_collision": {"rev-vdW-DF2": [0.0, 0.0, 0.0], "r²SCAN+rVV10": [0.0, 0.0, 0.0], "optB88-vdW": [0.0, 0.0, 0.0], "RPBE": [0.0, -0.1, -0.4], "range": [0.0, 0.1, 0.4], "range_without_RPBE": [0.0, 0.0, 0.0]}}}, "in_rev-vdW-DF2": {"apart": {"SiI3OCH(CH3)2*": "O to 1 Ti; Si to 1 Si and 2 Ti; I to 1 Si and 2 Ti; I to 1 Ti", "CH3CH(CH3)O*": "O to 3 Ti", "SiI3*": "I to 1 Ti (×3); Si to 3 Ti"}, "along_the_path": {"before": {"eV_against_the_top_on_the_structures_mesh": -0.52, "parting_O11–Si12_Å": 1.76, "bonded": "O to 1 Ti; Si to 1 Si and 2 Ti; I to 1 Si and 2 Ti; I to 1 Ti"}, "top": {"eV_against_the_top_on_the_structures_mesh": 0.0, "parting_O11–Si12_Å": 2.5, "bonded": "O to 1 Ti; Si to 1 Si and 1 Ti; I to 1 Si and 2 Ti; I to 1 Ti"}, "after": {"eV_against_the_top_on_the_structures_mesh": -4.34, "parting_O11–Si12_Å": 5.04, "bonded": "O to 1 Ti; Si to 3 Si and 2 Ti; I to 3 Ti (×3)"}}, "at_the_top": {"bonds_to_the_slab_Å": {"O11–Ti(s)": [1.88], "Si12–Ti(s)": [2.62], "Si12–Si(s)": [2.65], "I13–Ti(s)": [2.73, 2.97], "I13–Si(s)": [3.07], "I15–Ti(s)": [2.8]}, "own_bonds_Å": {"C1–C5": 1.52, "C5–C7": 1.52, "C5–O11": 1.45, "Si12–I14": 2.6, "Si12–I15": 2.65}, "bader_charge_e": -1.25, "bader_charges_e": {"C1": 0.01, "C5": 0.47, "C7": 0.02, "O11": -1.11, "Si12": 0.59, "I13": -0.45, "I14": -0.4, "I15": -0.39}, "work_function_eV": {"clean": 4.54, "with_it": 4.59}, "d_band_centre_of_the_bonded_atoms_when_clean_eV": 0.95, "moment_of_the_cell_μB": {"clean": 2.07, "with_it": 1.1}, "largest_move_of_a_slab_atom_Å": 0.46, "wavenumbers_cm-1": "206i 24 37 40 48 61 70 72 77 85 108 111 123 137 167 217 245 264 284 311 397 429 489 823 903 906 915 1083 1119 1150 1311 1329 1344 1360 1423 1426 1435 1448 2914 2932 2937 2999 3005 3011 3026", "structure_Å": "C1 0.00 0.00 3.33; H2 0.12 0.48 4.31; H3 0.46 0.65 2.57; H4 -1.08 -0.09 3.11; C5 0.67 -1.37 3.34; H6 0.19 -1.99 4.11; C7 2.16 -1.29 3.62; H8 2.33 -0.86 4.61; H9 2.66 -0.65 2.87; H10 2.62 -2.29 3.58; O11 0.44 -2.05 2.08; Si12 -0.02 -4.52 2.13; I13 -2.80 -3.00 2.18; I14 -0.63 -4.73 4.65; I15 2.48 -5.25 2.63; Ti(s) 0.18 -1.78 0.24; Ti(s) -1.55 -4.57 -0.01; Si(s) 0.98 -4.17 -0.30; Ti(s) -3.19 -1.78 -0.22; Si(s) -4.19 -4.24 -0.25; Ti(s) 3.25 -5.48 -0.06"}}, "notes": ["Past the top further bonds part, to give CH3CH(CH3)O* + 3 I* + Si*, so the path doesn't end at the equation's products, and any backward rate follows only from detailed balance."], "doubts": ["Some of these results are doubtful; see the notes after them."], "notes_on_the_results": {"doubts": ["SiI3OCH(CH3)2* has no spin in r²SCAN+rVV10, which would make the slab a stronger magnet. Its energy includes rev-vdW-DF2's change with spin less the clean slab's, of -0.01 eV.", "SiI3OCH(CH3)2* had the program's warning on its electronic state: unconfirmed state.", "CH3CH(CH3)O* has no spin in r²SCAN+rVV10, which would make the slab a stronger magnet. Its energy includes rev-vdW-DF2's change with spin less the clean slab's, of -0.03 eV.", "CH3CH(CH3)O* had the program's warning on its electronic state: unconfirmed state.", "SiI3* has no spin in r²SCAN+rVV10, which would make the slab a stronger magnet. Its energy includes rev-vdW-DF2's change with spin less the clean slab's, of -0.01 eV.", "SiI3* had the program's warning on its electronic state: unconfirmed state.", "The top has no spin in r²SCAN+rVV10, which would make the slab a stronger magnet. Its energy includes rev-vdW-DF2's change with spin less the clean slab's, of -0.01 eV.", "The top had the program's warning on its electronic state: unconfirmed state.", "On PET-MAD the molecule broke as it landed in 81 of 112 tries, so it probably also has a faster way to split than this one."]}, "run_times": ["a search for a fragment's poses with the learned potential PET-MAD (105 atoms): 2,874 s on 16 vCPUs (AMD EPYC).", "a search for a step's saddles with the learned potential PET-MAD (105 atoms): 1,041 s on 16 vCPUs (Intel Xeon).", "rev-vdW-DF2 search for a saddle and its ends in our DFT code, with the learned potential PET-MAD choosing the steps, 2 runs (105 atoms): 4,655 to 6,947 s each on 16 vCPUs (Intel Xeon).", "rev-vdW-DF2 relaxation of a slab in our DFT code (90 atoms): 360 s on 16 vCPUs (AMD EPYC).", "rev-vdW-DF2 single point on a slab in our DFT code, with a search for lower electronic states, 4 runs (90 to 105 atoms): 38 to 9,352 s each on 16 vCPUs (AMD EPYC, Intel Xeon).", "r²SCAN+rVV10 single point on a slab in our DFT code, with a search for lower electronic states, 2 runs (90 to 105 atoms): 293 to 334 s each on 16 vCPUs (Intel Xeon).", "optB88-vdW single point on a slab in our DFT code, with a search for lower electronic states (90 atoms): 889 s on 16 vCPUs (AMD EPYC).", "RPBE single point on a slab in our DFT code, with a search for lower electronic states (90 atoms): 1,175 s on 16 vCPUs (AMD EPYC).", "searches for saddles and their ends with a learned potential, and not DFT (105 atoms): 31 s on one shared H100.", "rev-vdW-DF2 single point on a slab in our DFT code, with a search for lower electronic states (105 atoms): 1,250 s on 32 vCPUs (AMD EPYC).", "optB88-vdW single point on a slab in our DFT code, with a search for lower electronic states (105 atoms): 907 s on 32 vCPUs (Intel Xeon).", "RPBE single point on a slab in our DFT code, with a search for lower electronic states (105 atoms): 663 s on 32 vCPUs (AMD EPYC).", "rev-vdW-DF2 force constants of an adsorbate by finite differences in our DFT code, 3 runs (105 atoms): 1,223 to 2,598 s each on 16 vCPUs (AMD EPYC, Intel Xeon)."]}